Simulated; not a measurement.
{"formula": "Zn2CrWO6", "space_group": "P2_1/c", "property": "effective masses", "method": {"name": "r²SCAN+U without spin–orbit coupling or phonons, as the bare bands' conductivity masses, averaged over each edge's carriers at 300 K", "program": "The DFT code and BoltzTraP2 26.3.1", "known_error": "We have no test on magnets, whose masses depend strongly on the functional and the U."}, "notes": ["A carrier's mass is the harmonic mean over directions.", "The distance to the next band is the least at one k-point, among the states within 0.1 eV of the edge.", "A density-of-states mass is that of one band with both spins which would hold as many carriers.", "Spin–orbit coupling on its heavy atoms can change the masses markedly.", "The moments are held in their order, which a real crystal may have lost at 300 K. Another order, even of nearly the same energy, can halve or double a heavy mass.", "These masses can depend strongly on the U, and with the same U two codes differed by a quarter in one of our tests. Real carriers in such a crystal may hop as small polarons, which are left out.", "Coordinates of k are in the reciprocal axes of the conventional cell.", "The remaining notes are on the crystal's structure and ground state.", "The gap in r²SCAN+U may be too narrow, but a U on Mo or W can also open a gap in a crystal that is really a metal.", "The magnetic orders were compared without spin–orbit coupling, which is strong on W, and can change which is lowest.", "r²SCAN+U can choose the wrong magnetic order, or give one to a crystal that really has none."], "caution": "Some of these results are doubtful; see the notes after them.", "structure": {"cell": {"a": 5.16, "b": 5.197, "c": 9.121, "beta": 123.89}, "sites": [["Zn", "4e", 0.2408, 0.0281, 0.7513], ["Cr", "2a", 0, 0, 0], ["W", "2d", 0.5, 0, 0.5], ["O", "4e", 0.1366, 0.0867, 0.2509], ["O", "4e", 0.239, 0.6724, 0.0611], ["O", "4e", 0.3937, 0.1761, 0.0667]], "relaxed_in": "r²SCAN+U (U = 1 eV on Cr and 3 eV on W)", "starting_structure": "a calculated one from the Alexandria database"}, "values": {"electron_mass_mₑ": 1.0, "electron_masses_by_direction_mₑ": {"at 16° from c": 0.49, "along b": 1.9, "at 16° from the normal to the bc plane": 3.0}, "electron_density_of_states_mass_mₑ": 0.81, "effective_density_of_conduction_states_at_300_K_per_cm3": 1.8e+19, "conduction_bottom_at": "Γ", "distance_to_the_next_conduction_band_of_its_spin_eV": 0.49, "distance_to_the_conduction_bottom_of_the_other_spin_eV": 0.67, "hole_mass_mₑ": 3.0, "hole_masses_by_direction_mₑ": {"at 6° from the normal to the ab plane": 12, "across that direction": 2.2}, "hole_density_of_states_mass_mₑ": 3.4, "effective_density_of_valence_states_at_300_K_per_cm3": 1.6e+20, "valence_top_at": "near k = (0.42, 0, −0.19)", "distance_to_the_next_valence_band_of_its_spin_eV": 0.0, "distance_to_the_valence_top_of_the_other_spin_eV": 1.91}, "ground_state": {"method": "r²SCAN+U", "program": "dft", "energy_above_hull_meV_per_atom": 102, "magnetic_order": "ferromagnetic"}, "notes_on_the_results": {"notes": ["HSE06 puts the valence top at zone-boundary point k = (0.5, 0, 0), so the holes' masses may differ from these.", "The remaining notes are on the crystal's structure and ground state.", "Another structure of this formula, one from the Materials Project in space group P1, lies 10 meV per atom below the crystal.", "The lowest calculated mixture of competing phases rests on the fitted energy of W, with which that metal's compounds are usually off by 0.1 eV for each of its atoms, and seldom by over 0.3. Alloys and other metal-rich compounds of W are left out in r²SCAN+U, and one of them might lower the mixture.", "The gap depends on the magnetic order: on the k-points of the final runs in r²SCAN+U, an order with opposed spins at +3.2 meV per Cr or W atom has a gap about 0.3 eV wider than the given order's."]}, "run_times": {"this_property": ["r²SCAN+U single point with band energies, 6 runs (20 atoms, 200 k-points, spin-polarised): from 21 s (bands at 1 k-point) to 50 s (bands at 320 k-points) on 16 vCPUs (AMD EPYC), summing to 3.5 min.", "BoltzTraP2, band interpolation and Boltzmann transport (20 atoms, 4 bands, 592 irreducible k-points): 6 s on 4 vCPUs (AMD EPYC).", "Together these used 57 vCPU-minutes."]}}